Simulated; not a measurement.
{"formula": "SrAl2O4", "space_group": "P6_3", "property": "vacancy", "of": {"defect": "O vacancy", "site": ["O", "6c", 0.0948, 0.3677, 0.5079], "charge": 0}, "method": {"name": "r²SCAN supercell, relaxed in a fixed cell", "program": "dft", "known_error": "In 25 pure metals the vacancy's energy was 0.3 eV from the measured one on average and up to 1.1 eV off, and O's in twelve oxides 0.8 eV and up to 1.9; no alloy or metallic compound was checked, and of magnetic compounds only two oxides, whose O vacancies were 0.3 and 0.9 eV too high."}, "notes": ["It is in a supercell of 126 atoms that repeats every 12.2 Å.", "In the compound the chemical potential of O is at most its element's, and wherever it is lower, the vacancy costs less by as much.", "Only the neutral defect was calculated, though in a crystal with a gap a charged one may cost less.", "An element's sites are numbered in the order in which the structure lists them.", "The remaining notes are on the crystal's structure and ground state.", "A real form can lie above another if it is made at high pressure or temperature. DFT can also misrank two forms, as r²SCAN puts rutile above anatase, and hcp Co above bcc.", "The gap in r²SCAN is typically 20 to 30% too narrow, by our tests."], "caution": "The crystal's structure or ground state is in some doubt; see the notes after the results.", "values": {"formation_energy_with_its_atom_put_in_its_element_eV": 6.38, "the_same_with_no_atom_moved_eV": 6.88, "element_as": "O₂ molecules", "change_of_net_moment_muB": 0.0}, "structure": {"cell": {"a": 8.905, "c": 8.401}, "sites": [["Sr", "2a", 0, 0, 0], ["Sr", "2b", "1/3", "2/3", 0.0163], ["Sr", "2b", "1/3", "2/3", 0.478], ["Al", "6c", 0.016, 0.3391, 0.3122], ["Al", "6c", 0.0201, 0.3364, 0.7045], ["O", "6c", 0.0935, 0.5514, 0.2397], ["O", "6c", 0.0948, 0.3677, 0.5079], ["O", "6c", 0.1113, 0.231, 0.2202], ["O", "6c", 0.2081, 0.418, 0.8214]], "relaxed_in": "r²SCAN", "starting_structure": "a calculated one from the Materials Project"}, "ground_state": {"method": "r²SCAN", "program": "dft", "energy_above_hull_meV_per_atom": 7, "magnetic_order": "none"}, "notes_on_the_results": {"notes": ["Of the sites that DFT relaxed, the cheapest is O2.", "Relaxing moves the nearest atoms: 2 Al by 0.23 Å inwards on average. The distances that shorten by 0.4 Å or more, to under 3.6 Å, are 1 O–Sr from 3.46 to 2.92 Å and 1 Al–Al from 3.30 to 2.74 Å.", "The crystal's gap in r²SCAN is 4.80 eV, and the vacancy leaves 2.0 electrons in it, about 2.2 eV above the valence band.", "A learned potential (PET-OMat) gave DFT its first guesses, and found no other low minimum by pushing the atoms around this vacancy. From the undistorted crystal, DFT reached the same energy. Also relaxed: O4 from its first guess, 0.10 eV higher (its largest move is O's 0.26 Å and its highest filled level lies about 1.9 eV above the valence band); O3 from its first guess, 0.11 eV higher (its largest move is O's 0.88 Å, its shortest new contact is O–Sr at 2.50 Å and its highest filled level lies about 1.8 eV above the valence band); O1, 0.23 eV higher (its largest move is Sr's 0.27 Å and its highest filled level lies about 1.8 eV above the valence band); O4 from a pushed guess, 0.27 eV higher; O3 from a pushed guess, 1.77 eV higher.", "The remaining notes are on the crystal's structure and ground state.", "The crystal lies 7 meV per atom above another structure of this formula, a measured one (COD 2002284) in space group P2_1."]}, "run_times": {"this_property": ["The learned potential PET-OMat, relaxations of a supercell with a vacancy (125 atoms, 4 defect positions): 3.1 min on 16 vCPUs (Intel Xeon).", "r²SCAN relaxation in a fixed cell, 9 runs (4 k-points): from 38 s (125 atoms, 6 steps) to 2.1 min (125 atoms, 23 steps) on 16 vCPUs (AMD EPYC), summing to 11 min.", "r²SCAN single point, 24 runs: from 22 s (42 atoms, 81 k-points) to 3.1 min (125 atoms, 3×3×3 k-mesh) on 16 vCPUs (AMD EPYC), summing to 23 min.", "r²SCAN single point (42 atoms, 12 k-points): 15 s on 4 vCPUs (AMD EPYC).", "Together these used 10 vCPU-hours.", "Its runs, timed or not, include those on the perfect crystal, but not any shared ones behind its element's energy."]}}